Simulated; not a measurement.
{"material": "amorphous SiO₂/largely crystalline HfO₂ with an oxide layer of 50% V and 50% W", "family": "dipole layers between amorphous silica and largely crystalline hafnia", "design": {"dopant": "V", "codopant": "W", "share": 50}, "added_cations_1e14_per_cm2": {"V": 3.63, "W": 3.63}, "method": "Learned potentials made this structure. NEP89 quenched the two films, and PET-MAD relaxed them, and then, with every mass set to 25 u, melted the middle of the stack at 5000 K, held it at 3200 K for 4.5 ps, cooled it to 1400 K in 9 ps and then to 100 K, and relaxed it. r²SCAN at 500 eV (PAW, Γ point, dipole correction) then relaxed it for up to 12 steps, towards 0.12 eV/Å. Atoms tagged 0 stayed where the potentials put them, and those tagged 2 moved as one body. The undoped stacks' and crystalline oxides' values were calculated beforehand in the DFT code, with the same PAW files. A threshold shift is the vacuum step of a blank, which is the same stack with a layer of HfO₂, less this stack's. Each film's order is measured by the strongest Bragg peak of its outermost 12 cations, which is 1 in a perfect crystal. With only that many atoms, even a glass has a sizeable peak by chance. They are mostly atoms that are held during the melt, so either film can be less ordered nearer the layer. A cell counts only if a chain of bonds to oxygen joins the silica to the hafnia. By our own rule, a bond is within 1.25 times the sum of two covalent radii, or 3.1 Å for Ag, Cd, Hg, Tl, Pb, Bi and Po. This test wasn't applied to the blank's cells, or to those of the check against measurements.", "check_against_measurements": "This method missed its check: for six elements, differences between mean shifts were 0.32 V off, where 0.25 was allowed and predicting no change gives 0.44. That supports a large change's direction, and not its size. The other quantities are unchecked. No measured shift was compared for V. No measured shift was compared for W.", "limits": "There is no silicon channel, gate metal or fixed charge, and the layer was put at the interface by hand. The potentials have no explicit long-range electrostatics. PET-MAD's energies favour large dipoles more than r²SCAN's do, so it probably exaggerates differences between layers. The slab's free faces can set its gap. The melt's height is fixed by an assumed volume for each oxide, which the added thickness mostly repeats.", "zero_of_the_shifts": "The blank only adds HfO₂ to HfO₂, which should shift nothing, yet its vacuum step lies 0.26 ± 0.05 V from that of the stack with no layer, for an unknown cause. So the zero of these shifts is unsure by about that much, and those from the blank were mostly more negative than the measured ones. This layer's mean shift is negative from the blank and positive from the stack with no layer, so the calculation doesn't show which way it moves a threshold.", "threshold_shift_of_all_cells_V": {"mean": -0.227, "standard_error": 0.069, "cells": 107, "mean_from_the_stack_with_no_layer": 0.031}, "r2SCAN": {"vacuum_step_hafnia_less_silica_eV": -1.903, "slab_gap_eV": 1.68, "highest_filled_state_shares": {"Si": 0.03, "O": 0.94, "Hf": 0.01, "V": 0.02, "W": 0.0}, "lowest_empty_state_shares": {"Si": 0.0, "O": 0.26, "Hf": 0.02, "V": 0.72, "W": 0.0}, "threshold_shift_V": -0.239, "largest_force_left_eV_per_angstrom": 0.048, "dopants": {"V": {"effective_coordination_number": 3.87, "oxygen_bond_angstrom": 1.714, "share_of_its_oxygens_on_Si": 0.14, "share_of_its_oxygens_on_Hf": 0.43}, "W": {"effective_coordination_number": 4.56, "oxygen_bond_angstrom": 1.835, "share_of_its_oxygens_on_Si": 0.15, "share_of_its_oxygens_on_Hf": 0.65}}, "strongest_Bragg_peak_of_the_outermost": {"Hf": 1.0, "Si": 0.72}, "fewest_bonds_to_cut_to_part_the_films": 6, "Si_O_Si_bridges": 43, "oxygens_on_one_Si": 10, "O_O_bonds": 0}, "structure_from_the_learned_potentials": {"cell_angstrom": [10.5, 10.5, 30.0], "elements": "Si Si O O O Si O Si Si O O Si O O Si O O O O O O Si O O Si Si Si Si O O O Si O O O O Si O Si O O O O O Si O O O Si O O Si O Si O O Si O O O Si O Si O O O O O Si O Si O Hf O Hf O O O O O O O O O Hf Hf Hf Hf O O O O O O O Hf Hf Hf O O O O O Hf Hf O O O O Hf O Hf O O O Hf O Hf Hf O Hf O O Hf O O O O Hf Hf Hf O Hf O O O O O Hf O Hf O O O V O O V O W O O O W O O O O O V O W O V W O O O O O O O O O", "tags": "110100111011100001001011010000100110001000000011011111000101111100111011111111111121212121222112112221222221222212122122121212212121112121111222111111111111111111111111111111", "positions_angstrom": [[9.198, 6.114, 11.735], [5.74, 7.556, 9.334], [6.332, 1.3, 5.009], [2.717, 4.964, 15.846], [5.314, 8.679, 8.216], [4.929, 1.329, 5.863], [4.332, 2.5, 10.622], [7.587, 3.931, 10.284], [9.315, 0.688, 11.885], [9.841, 3.925, 6.736], [6.094, 4.488, 10.773], [5.457, 7.914, 16.001], [1.184, 3.459, 11.301], [1.359, 10.039, 5.255], [8.41, 9.022, 7.203], [3.289, 8.158, 5.436], [5.456, 6.79, 6.232], [8.683, 4.681, 11.172], [3.045, 9.826, 7.448], [9.927, 9.384, 6.774], [4.494, 6.668, 9.825], [8.284, 3.799, 7.198], [2.007, 1.25, 10.207], [0.137, 0.329, 12.768], [10.483, 0.13, 5.901], [7.91, 6.678, 14.638], [7.74, 1.018, 5.783], [6.879, 6.454, 6.927], [4.402, 2.863, 5.943], [0.426, 1.409, 6.771], [9.885, 1.624, 10.691], [3.821, 6.833, 6.215], [3.861, 0.31, 5.172], [5.977, 0.183, 13.682], [7.151, 2.008, 15.149], [8.003, 7.577, 6.598], [0.567, 2.962, 7.162], [3.082, 6.84, 7.693], [0.784, 2.308, 10.239], [7.867, 2.301, 6.77], [8.279, 9.181, 8.795], [9.19, 0.723, 5.03], [6.716, 6.516, 8.546], [3.444, 5.372, 5.588], [4.472, 10.071, 8.222], [1.948, 3.514, 6.588], [8.301, 1.424, 12.909], [4.232, 10.497, 9.745], [2.856, 9.693, 5.818], [8.39, 6.309, 13.15], [7.121, 2.372, 10.607], [3.445, 5.811, 8.93], [6.53, 8.296, 10.53], [6.835, 1.517, 13.567], [8.104, 3.951, 8.789], [0.556, 2.949, 8.78], [3.469, 4.04, 6.538], [6.512, 7.432, 14.818], [7.447, 10.14, 6.565], [4.498, 9.028, 15.363], [5.72, 2.961, 11.28], [3.679, 0.636, 12.244], [1.594, 5.01, 11.448], [0.294, 5.898, 11.758], [3.98, 4.497, 8.043], [5.157, 0.792, 7.396], [2.318, 5.437, 10.043], [8.562, 9.888, 11.294], [3.528, 1.071, 10.74], [7.414, 4.981, 6.502], [8.109, 8.683, 10.341], [8.911, 7.325, 10.699], [7.877, 6.336, 20.832], [9.605, 5.387, 20.687], [5.95, 3.716, 19.59], [4.202, 4.974, 19.107], [4.329, 10.022, 19.552], [9.297, 2.504, 21.345], [0.735, 6.346, 14.904], [7.714, 10.285, 19.466], [1.133, 2.444, 19.192], [6.032, 5.296, 20.915], [2.437, 9.538, 24.983], [5.785, 7.898, 21.076], [2.435, 2.854, 23.457], [6.118, 9.066, 19.232], [5.935, 8.102, 23.463], [2.516, 9.019, 19.547], [4.185, 6.699, 22.977], [6.115, 2.657, 21.372], [9.437, 9.534, 24.987], [7.685, 9.221, 23.17], [2.435, 1.477, 24.929], [9.284, 0.076, 21.253], [9.854, 6.128, 17.394], [4.187, 0.188, 24.554], [3.992, 10.467, 14.085], [2.572, 3.827, 19.788], [2.436, 6.728, 24.932], [0.686, 9.221, 23.167], [0.688, 6.7, 22.976], [7.506, 5.055, 18.828], [0.685, 3.971, 23.164], [5.936, 2.854, 23.457], [7.687, 0.187, 24.555], [2.433, 4.286, 24.984], [7.684, 6.701, 22.976], [2.353, 2.537, 21.39], [4.184, 1.45, 22.973], [7.686, 5.437, 24.556], [0.688, 1.449, 22.971], [9.436, 2.853, 23.457], [2.607, 7.848, 21.304], [5.937, 4.282, 24.986], [4.637, 6.6, 16.455], [4.185, 5.438, 24.558], [7.687, 1.449, 22.972], [9.361, 9.056, 19.75], [0.686, 5.437, 24.555], [9.436, 6.724, 24.93], [0.491, 1.395, 20.908], [4.186, 3.972, 23.169], [0.703, 8.084, 19.619], [9.436, 8.103, 23.461], [7.832, 7.733, 19.404], [4.189, 9.224, 23.166], [9.436, 1.473, 24.926], [2.083, 10.4, 17.921], [2.437, 8.104, 23.46], [3.136, 6.12, 17.585], [0.687, 0.188, 24.553], [0.758, 3.564, 14.6], [4.271, 6.476, 20.842], [0.612, 9.202, 15.292], [5.935, 9.532, 24.991], [1.59, 5.392, 18.938], [9.436, 4.284, 24.984], [0.088, 8.185, 12.842], [4.104, 1.033, 20.915], [4.415, 1.531, 15.579], [0.802, 6.398, 20.792], [5.937, 1.472, 24.924], [7.686, 3.972, 23.167], [5.933, 6.723, 24.932], [1.707, 5.075, 14.519], [2.557, 9.091, 13.356], [9.255, 3.416, 17.253], [1.21, 2.07, 15.441], [0.053, 1.091, 16.38], [5.889, 1.854, 16.487], [3.823, 7.502, 19.054], [9.03, 7.592, 15.349], [2.435, 5.125, 12.876], [0.069, 7.881, 16.374], [5.866, 3.369, 17.444], [6.107, 0.538, 17.579], [5.908, 2.686, 12.875], [10.397, 0.376, 19.111], [6.159, 8.407, 17.387], [0.939, 1.099, 17.915], [6.091, 0.25, 21.192], [8.541, 4.96, 17.305], [2.534, 5.239, 21.249], [0.897, 9.379, 13.48], [7.672, 1.205, 20.889], [9.781, 8.826, 17.625], [2.134, 1.031, 14.551], [1.726, 7.517, 17.125], [2.046, 2.431, 16.834], [2.201, 0.08, 20.83], [7.506, 2.275, 19.454], [9.4, 7.829, 21.392], [4.215, 2.488, 19.558], [7.838, 5.314, 15.627]]}, "structure_after_r2SCAN": {"cell_angstrom": [10.5, 10.5, 30.0], "elements": "Si Si O O O Si O Si Si O O Si O O Si O O O O O O Si O O Si Si Si Si O O O Si O O O O Si O Si O O O O O Si O O O Si O O Si O Si O O Si O O O Si O Si O O O O O Si O Si O Hf O Hf O O O O O O O O O Hf Hf Hf Hf O O O O O O O Hf Hf Hf O O O O O Hf Hf O O O O Hf O Hf O O O Hf O Hf Hf O Hf O O Hf O O O O Hf Hf Hf O Hf O O O O O Hf O Hf O O O V O O V O W O O O W O O O O O V O W O V W O O O O O O O O O", "tags": "110100111011100001001011010000100110001000000011011111000101111100111011111111111121212121222112112221222221222212122122121212212121112121111222111111111111111111111111111111", "positions_angstrom": [[9.234, 6.018, 11.646], [5.74, 7.555, 9.33], [6.332, 1.3, 5.009], [2.833, 4.81, 15.707], [5.314, 8.679, 8.216], [4.929, 1.329, 5.863], [4.348, 2.511, 10.636], [7.61, 3.863, 10.28], [9.416, 0.571, 11.842], [9.841, 3.925, 6.736], [6.154, 4.451, 10.833], [5.568, 7.824, 15.91], [1.203, 3.388, 11.282], [1.359, 10.039, 5.255], [8.41, 9.022, 7.203], [3.289, 8.158, 5.436], [5.456, 6.79, 6.232], [8.75, 4.55, 11.164], [3.045, 9.826, 7.448], [9.927, 9.384, 6.774], [4.5, 6.657, 9.827], [8.284, 3.799, 7.198], [2.053, 1.224, 10.148], [0.236, 0.263, 12.755], [10.483, 0.13, 5.901], [7.979, 6.62, 14.537], [7.74, 1.018, 5.783], [6.879, 6.454, 6.927], [4.402, 2.863, 5.943], [0.426, 1.409, 6.771], [9.946, 1.503, 10.634], [3.821, 6.833, 6.215], [3.861, 0.31, 5.172], [6.069, 0.044, 13.528], [7.282, 1.775, 15.075], [8.003, 7.577, 6.598], [0.567, 2.962, 7.162], [3.082, 6.84, 7.693], [0.813, 2.255, 10.2], [7.867, 2.301, 6.77], [8.279, 9.181, 8.795], [9.19, 0.723, 5.03], [6.716, 6.516, 8.546], [3.444, 5.372, 5.588], [4.472, 10.071, 8.222], [1.948, 3.514, 6.588], [8.384, 1.336, 12.819], [4.28, 10.491, 9.752], [2.856, 9.693, 5.818], [8.438, 6.267, 13.048], [7.117, 2.311, 10.564], [3.456, 5.81, 8.915], [6.558, 8.266, 10.531], [6.924, 1.383, 13.475], [8.104, 3.951, 8.789], [0.556, 2.949, 8.78], [3.469, 4.04, 6.538], [6.601, 7.406, 14.695], [7.447, 10.14, 6.565], [4.599, 8.971, 15.354], [5.752, 2.919, 11.289], [3.694, 0.642, 12.226], [1.622, 4.938, 11.388], [0.327, 5.822, 11.718], [3.98, 4.497, 8.043], [5.157, 0.792, 7.396], [2.32, 5.4, 9.999], [8.682, 9.743, 11.304], [3.56, 1.071, 10.717], [7.414, 4.981, 6.502], [8.143, 8.604, 10.31], [8.923, 7.207, 10.593], [8.073, 6.157, 20.68], [9.796, 5.197, 20.546], [6.148, 3.541, 19.456], [4.406, 4.799, 18.966], [4.556, 9.823, 19.471], [9.542, 2.286, 21.201], [0.789, 6.182, 14.797], [8.014, 10.154, 19.266], [1.357, 2.256, 19.051], [6.237, 5.091, 20.791], [2.664, 9.318, 24.837], [6.012, 7.694, 20.936], [2.662, 2.634, 23.311], [6.375, 8.95, 19.118], [6.162, 7.883, 23.317], [2.733, 8.867, 19.442], [4.413, 6.48, 22.831], [6.221, 2.403, 21.208], [9.664, 9.314, 24.842], [7.912, 9.002, 23.024], [2.662, 1.258, 24.784], [9.526, -0.134, 21.118], [9.976, 5.951, 17.223], [4.415, -0.031, 24.409], [4.104, 10.353, 14.001], [2.788, 3.651, 19.648], [2.663, 6.508, 24.786], [0.913, 9.001, 23.021], [0.916, 6.48, 22.83], [7.681, 4.91, 18.699], [0.912, 3.751, 23.018], [6.163, 2.635, 23.311], [7.914, -0.033, 24.41], [2.66, 4.066, 24.838], [7.911, 6.482, 22.831], [2.594, 2.364, 21.242], [4.412, 1.23, 22.827], [7.913, 5.218, 24.41], [0.915, 1.23, 22.826], [9.663, 2.634, 23.311], [2.832, 7.67, 21.174], [6.164, 4.063, 24.84], [4.76, 6.486, 16.311], [4.412, 5.218, 24.412], [7.914, 1.23, 22.827], [9.61, 8.856, 19.601], [0.914, 5.217, 24.409], [9.663, 6.505, 24.784], [0.76, 1.192, 20.77], [4.413, 3.752, 23.023], [0.938, 7.895, 19.479], [9.663, 7.884, 23.315], [8.043, 7.586, 19.276], [4.416, 9.004, 23.02], [9.663, 1.254, 24.78], [2.362, 10.256, 17.765], [2.664, 7.884, 23.314], [3.294, 5.96, 17.449], [0.914, -0.031, 24.407], [0.861, 3.406, 14.477], [4.477, 6.298, 20.693], [0.775, 9.046, 15.154], [6.162, 9.312, 24.845], [1.765, 5.189, 18.811], [9.664, 4.064, 24.838], [0.269, 8.135, 12.663], [4.395, 0.881, 20.766], [4.541, 1.412, 15.516], [0.998, 6.2, 20.642], [6.164, 1.252, 24.778], [7.914, 3.752, 23.021], [6.16, 6.503, 24.786], [1.788, 4.92, 14.412], [2.732, 8.968, 13.236], [9.336, 3.258, 16.993], [1.3, 1.905, 15.329], [0.209, 0.895, 16.305], [6.032, 1.683, 16.413], [3.962, 7.311, 18.919], [9.127, 7.499, 15.242], [2.512, 5.045, 12.787], [0.219, 7.71, 16.212], [6.097, 3.239, 17.312], [6.242, 0.388, 17.539], [5.98, 2.586, 12.872], [10.682, 0.156, 19.003], [6.316, 8.254, 17.291], [1.187, 0.922, 17.79], [6.382, 0.01, 21.006], [8.644, 4.808, 17.129], [2.749, 5.058, 21.109], [1.07, 9.293, 13.358], [7.951, 1.004, 20.719], [9.974, 8.646, 17.499], [2.24, 0.857, 14.47], [1.866, 7.313, 16.957], [2.187, 2.282, 16.686], [2.452, -0.086, 20.726], [7.758, 2.145, 19.344], [9.636, 7.619, 21.241], [4.418, 2.299, 19.358], [7.872, 5.248, 15.506]]}, "notes_on_the_results": {"note": "This is one small cell. Its step scatters from cell to cell by 0.6 to 1.2 V, depending on the layer, so only the mean of many is a prediction. A state's shares are as the DFT code divides it among the atoms, and another division would give other shares. In 26 of the 107 cells in the mean, cutting 3 bonds or fewer would part the two films. The other 81 have a mean shift of −0.27 ± 0.08 V."}, "run_times": ["melt and quench of 2 cells with the learned potential PET-MAD, 64 runs (174 atoms): 2,150 to 5,982 s each on 4 vCPUs (AMD EPYC, Intel Xeon).", "r²SCAN relaxation, 128 runs (174 atoms): 134 to 1,128 s each on 16 vCPUs (AMD EPYC, Intel Xeon).", "HSE06 single point (174 atoms): 727 s on 16 vCPUs (AMD EPYC)."]}